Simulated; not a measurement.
{"fragment": "HBr", "formula": "HBr", "face": "tetragonal MoSi₂(112)", "about": "Part of a network of reactions for the thermal atomic layer deposition of MoSi2 on itself. The slab was cut from the crystal at rev-vdW-DF2's lattice (a = 3.215, c = 7.867 Å), and is 8.3 Å thick, with its lowest 57% of atoms held and Si outermost. In rev-vdW-DF2 it had the lowest surface energy of 19 endings of 9 low-index faces that aren't polar, each in its smallest cell, at chemical potentials midway between those of the film's equilibria with its two neighbouring solids. In rev-vdW-DF2's tests of this slab with Cl, CO and an adatom, a finer k-mesh than the energies' moved an energy of adsorption by up to 0.02 eV (1.8%), a wider cell (where the site was the same) by 0.03 eV (2.3%), and more held layers by 0.09 eV (7.4%), where the percentages are of those energies' mean size. Its outer atoms shift off their symmetric places, in patterns that lie within 0.02 eV a cell of one another. The film is taken to be this form of the crystal, though it may grow in another, or be amorphous.", "method": "Plane-wave PAW DFT. rev-vdW-DF2 made the structures and vibrations, from starts that learned potentials proposed, and r²SCAN+rVV10, optB88-vdW and RPBE are single points on those structures. optB88-vdW is close kin to rev-vdW-DF2, so their agreement shows little, and RPBE has no dispersion, so it binds large fragments too weakly. A star marks what is adsorbed. Each fragment is alone in its cell on a clean face, where a film that grows is crowded and rough. Energies are electronic, with no zero-point energy unless they say so. The slab is Mo24Si60, with its lowest 48 atoms held, in a cell of 1.24 nm² by 25 Å, with a dipole correction. Its k-mesh is 2×2 shifted for structures and 3×3 for energies, which are extrapolated from a Gaussian smearing of 0.2 eV. Each energy had a search for lower electronic states. rev-vdW-DF2's also tested for a magnet, and the other methods have spin only where it found one. Free molecules and solids were relaxed in rev-vdW-DF2 too, in cells and meshes of their own, and each method has one cutoff for them and the slab. Atoms count as bonded within 1.22 times the sum of their covalent radii plus 0.1 Å, and hollows of different stacking aren't told apart. Wavenumbers are with the slab held still, so by the reduced mass the stretch of a bond to one of its atoms is too low, by up to about half where that atom is much the lighter.", "search": "The learned potential PET-MAD relaxed 32 starts, which were made by docking it at random sites. It then tried 16 changes to the lowest. Another learned potential relaxed 48 more starts. DFT relaxed 5 of the proposed structures.", "known_errors": ["Against 9 binding energies of H, O and small molecules on Ru, Rh and Ir, derived from measurements, the mean absolute error was 0.33 eV (29% of the mean size) in rev-vdW-DF2, 0.49 (43%) in r²SCAN+rVV10, 0.33 (29%) in optB88-vdW and 0.29 (25%) in RPBE. In rev-vdW-DF2, all of them were too strong. RPBE's error is mostly that of NH₃ and two alkanes, which it binds too weakly or not at all. In rev-vdW-DF2, 7 differences between them of over 0.2 eV (0.61 on average) were 25% off, and 100% had the right sign. So rev-vdW-DF2 missed our pass mark (0.2 eV and 25%, with differences under 50% off and 85% right in sign). Trends between faces are barely tested. No measured case had a halogen, a precursor or a large ligand, or was on Mo or a compound.", "A random 75 early fragments were searched again, about three times as hard and from another seed. In rev-vdW-DF2 that found a state over 0.1 eV lower (3% of a mean formation energy) in 6 of them, by at most 0.8 eV. The larger ones among them had had about 50 to 65 starts on PET-MAD, where later ones have 112."], "first_starts_that_became_something_else_on_PET-MAD": {"Br* + H*": 6}, "adsorption_energy_eV": {"reaction": "HBr(g) → HBr*", "rev-vdW-DF2": -0.3, "r²SCAN+rVV10": -0.32, "optB88-vdW": -0.34, "RPBE": 0.03, "range": "0.37 eV, 149% of their mean size (0.04 eV without RPBE)", "signs": "too near zero to tell"}, "desorption": {"about": "Whole, by detailed balance with an ideal gas, assuming that every collision sticks with no barrier, on 15 sites a nm². It may react sooner. The adsorbate's atoms vibrate harmonically on a rigid slab, with imaginary modes and those under 50 cm⁻¹ raised to that, which understates the entropy of what is loosely bound.", "°C": [200, 300, 400], "rev-vdW-DF2_zero_point_change_on_adsorbing_eV": 0.02, "free_energy_of_adsorption_at_10_Pa_eV": {"rev-vdW-DF2": [0.7, 0.9, 1.11], "r²SCAN+rVV10": [0.69, 0.89, 1.09], "optB88-vdW": [0.67, 0.87, 1.07]}, "log10_rate_constant_per_s": {"rev-vdW-DF2": [11.4, 11.9, 12.1], "r²SCAN+rVV10": [11.3, 11.7, 12.0], "optB88-vdW": [11.0, 11.5, 11.9], "range": [0.4, 0.4, 0.2]}, "unbound_at_this_structure_or_too_weakly_bound_for_a_rate_in": ["RPBE"]}, "in_rev-vdW-DF2": {"bonded": "no bond to the slab", "bonds_to_the_slab_Å": "none, and the nearest contact is 2.50 Å", "own_bonds_Å": {"Br1–H2": 1.47}, "bader_charge_e": -0.09, "bader_charges_e": {"Br1": -0.21, "H2": 0.12}, "work_function_eV": {"clean": 4.58, "with_it": 4.83}, "largest_move_of_a_slab_atom_Å": 0.04, "wavenumbers_cm-1": "14 24 45 241 318 2099", "poses_and_their_eV_above_it_on_the_structures_mesh": [["no bond to the slab", 0.0], ["no bond to the slab", 0.02]], "structure_Å": "Br1 0.00 0.00 2.87; H2 0.43 -0.83 1.74"}, "run_times": ["a search for a fragment's poses with the learned potential PET-MAD (86 atoms): 193 s on 16 vCPUs (AMD EPYC).", "relaxations with a learned potential, and not DFT (86 atoms): 3 s on one shared H100.", "rev-vdW-DF2 relaxation of a slab, 6 runs (84 to 86 atoms): 23 to 150 s each on 16 vCPUs (AMD EPYC).", "rev-vdW-DF2 single point on a slab, with a search for lower electronic states, 3 runs (84 to 86 atoms): 16 to 257 s each on 16 vCPUs (AMD EPYC).", "r²SCAN+rVV10 single point on a slab, with a search for lower electronic states, 2 runs (84 to 86 atoms): 92 to 115 s each on 16 vCPUs (AMD EPYC).", "optB88-vdW single point on a slab, with a search for lower electronic states, 2 runs (84 to 86 atoms): 29 to 48 s each on 16 vCPUs (AMD EPYC).", "RPBE single point on a slab, with a search for lower electronic states, 2 runs (84 to 86 atoms): 41 to 44 s each on 16 vCPUs (AMD EPYC).", "rev-vdW-DF2 force constants of an adsorbate by finite differences in the DFT code (86 atoms): 161 s on 16 vCPUs (AMD EPYC)."]}